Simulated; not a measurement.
{"formula": "YO", "space_group": "P-3m1", "property": "band gap", "method": {"name": "HSE06, without phonons or spin–orbit coupling, but for the values that name the coupling", "program": "dft", "known_error": "In our tests on 150 semiconductors to which it gave 1 to 4 eV, HSE06 missed the measured gap by 0.3 eV on average, and was up to about 1 eV too narrow in ionic ones."}, "structure": {"cell": {"a": 3.72, "c": 6.246}, "sites": [["Y", "2d", "1/3", "2/3", 0.2323], ["O", "2d", "1/3", "2/3", 0.859]], "relaxed_in": "r²SCAN+rVV10", "starting_structure": "a calculated one from the Alexandria database"}, "values": {"band_gap_eV": 1.15, "gap_type": "indirect", "valence_top_at": "L", "conduction_bottom_at": "M", "least_direct_gap_eV": 1.43, "least_direct_gap_at": "H", "band_gap_with_spin_orbit_eV": 1.15}, "ground_state": {"method": "r²SCAN+rVV10", "program": "dft", "energy_above_hull_meV_per_atom": 78, "band_gap_eV": 0.83, "magnetic_order": "none"}, "notes_on_the_results": {"notes": ["Spin–orbit coupling doesn't change the gap in r²SCAN on this structure, and so is taken not to change HSE06's."]}, "run_times": {"this_property": ["HSE06 single point with band energies (4 atoms, 243 k-points, bands at 5 k-points): 13 s on 16 vCPUs (AMD EPYC).", "r²SCAN single point, 2 runs (4 atoms): 3 s (144 k-points) and 5 s (600 k-points) on 4 vCPUs (AMD EPYC).", "r²SCAN single point with band energies, 3 runs (4 atoms, 375 k-points): from 4 s (bands at 54 k-points) to 6 s (bands at 207 k-points) on 4 vCPUs (AMD EPYC), summing to 14 s.", "r²SCAN+SOC single point with band energies (4 atoms, 243 k-points, with a search for the band edges over many further k-points): 4 s on 16 vCPUs (AMD EPYC).", "Together these used 6.0 vCPU-minutes.", "Of these, the runs added for a study of the band edges with spin–orbit coupling (methods run: r²SCAN, r²SCAN+SOC) used 2.5 vCPU-minutes.", "A calculation may also rest on runs that weren't added for it."]}}